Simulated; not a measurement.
{"formula": "MgPdPt2", "space_group": "P4/mmm", "property": "relaxed structure and formation energy", "method": {"name": "r²SCAN", "program": "our DFT code", "known_error": "On alloys and other crystals with few anions or none in our tests, it missed measured formation enthalpies by 0.05 eV per atom and volumes by 1.5% on average. Its competing phases and elements may have used one too. Put on one zero, their energies agreed within 0.13 meV per atom in nine of ten, but about one magnetic run in fifty ended in another state."}, "notes": ["A learned potential took the relaxation's first steps, and DFT finished it. No distortion of lower symmetry was looked for, except any that an order of spins or orbitals brings, so the crystal may be unstable against one.", "The values with spin–orbit coupling rest on a further run, with no atom moved. All the others leave it out. In our tests on six compounds, our DFT code and VASP differed by 0.01 eV per atom on average in the coupling's effect on the formation energy.", "The hull is built from a list of measured and predicted phases of these elements, in the same method. Most of those were relaxed by a learned potential and then loosely by DFT, which in a few left the potential's cell as it was.", "In our tests the cohesive energies of 22 transition metals missed by 0.4 eV per atom on average, and a compound carries its elements' errors in proportion.", "The states at the Fermi level are averaged over about 0.1 eV.", "The formation energy is relative to hcp Mg, fcc Pd (ferromagnetic in r²SCAN, unlike the real metal; the moments lower that metal by about 10 meV per Pd atom) and fcc Pt.", "Our list of phases has no other structure of this formula, so none was compared."], "values": {"formation_energy_eV_per_atom": -0.571, "energy_above_hull_meV_per_atom": 3, "cohesive_energy_eV_per_atom": 4.86, "band_gap_eV": 0.0, "states_at_fermi_level_per_eV_per_atom": 1.01, "unenhanced_sommerfeld_coefficient_mJ_per_K2_per_mol_of_atoms": 2.38, "density_g_per_cm3": 14.25, "volume_Å3_per_atom": 15.17, "magnetic_order": "none", "formation_energy_with_spin_orbit_eV_per_atom": -0.552, "band_gap_with_spin_orbit_eV": 0.0, "states_at_fermi_level_with_spin_orbit_per_eV_per_atom": 0.97, "dimensions_of_bonding": 3, "is_polar": false, "nearest_neighbours_Å": {"Mg–Pd": 2.77, "Pt–Pt": 2.77}, "neighbours": {"Mg": "4 Pd at 2.77 Å and 8 Pt at 2.78 Å [cuboctahedron]", "Pd": "4 Mg at 2.77 Å and 8 Pt at 2.78 Å [cuboctahedron]", "Pt": "4 Pt at 2.77 Å, 4 Mg at 2.78 Å and 4 Pd at 2.78 Å [cuboctahedron]"}, "shortest_distances_of_other_pairs_Å": {"Mg–Mg": 3.92, "Pd–Pd": 3.92}, "lowest_mixture_of_other_formulas": [{"formula": "MgPt3", "space_group": "Pm-3m", "share_of_atoms": 0.667, "formation_energy_eV_per_atom": -0.625, "structure_is_from": "the Materials Project"}, {"formula": "MgPd3", "space_group": "I4/mmm", "share_of_atoms": 0.333, "formation_energy_eV_per_atom": -0.471, "structure_is_from": "the Materials Project"}], "energy_above_that_mixture_meV_per_atom": 3}, "structure": {"cell": {"a": 3.918, "c": 3.953}, "sites": [["Mg", "1a", 0, 0, 0], ["Pd", "1c", 0.5, 0.5, 0], ["Pt", "2e", 0, 0.5, 0.5]], "relaxed_in": "r²SCAN", "before_relaxation": {"source": "a calculated one from the Open Quantum Materials Database", "space_group": "P4/mmm", "cell": {"a": 3.941, "c": 4.001}, "sites": [["Mg", "1a", 0, 0, 0], ["Pd", "1c", 0.5, 0.5, 0], ["Pt", "2e", 0, 0.5, 0.5]]}}, "notes_on_the_results": {"notes": ["The relaxed crystal is itself among the listed phases, one from OQMD.", "No lower state came from starting with parallel or opposed spins."]}, "run_times": {"relaxation_and_ground_state": ["The learned potential PET-MAD, first guess at the structure, which DFT may not use (4 atoms): 13 s on 4 vCPUs (AMD EPYC).", "Our DFT code, r²SCAN single point, 16 runs: from 5 s (4 atoms, 500 k-points, light settings) to 16 s (8 atoms, 300 k-points, spin-polarised, light settings) on 4 vCPUs (AMD EPYC), summing to 2.4 min.", "Our DFT code, r²SCAN relaxation (4 atoms, 588 k-points, 6 steps): 11 s on 4 vCPUs (AMD EPYC).", "Our DFT code, r²SCAN relaxation (4 atoms, 3,528 k-points, 7 steps): 13 s on 16 vCPUs (AMD EPYC).", "Our DFT code, r²SCAN single point with band energies (4 atoms, 686 k-points, bands at 307 k-points): 15 s on 4 vCPUs (AMD EPYC).", "Our DFT code, r²SCAN single point with density of states (4 atoms, 2,662 k-points): 14 s on 4 vCPUs (AMD EPYC).", "Our DFT code, r²SCAN+SOC single point with density of states (4 atoms, 2,662 k-points): 17 s on 16 vCPUs (AMD EPYC).", "Together these used 21 vCPU-minutes."]}}